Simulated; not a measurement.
{"formula": "Dy2CuB8O16", "space_group": "P2_1/c", "property": "electric field gradients and quadrupole couplings", "method": {"name": "r²SCAN+U (U = 3 eV on Cu)", "program": "our DFT code", "known_error": "In our tests on 74 crystals, none a known magnet or with a U, 83 quadrupole couplings lay typically 10% from the measured ones, but small ones can be far off, and in four salts with nearly degenerate d orbitals Fe's Mössbauer splittings were mostly 1.6 to 3 times too large."}, "notes": ["The gradients are for atoms at rest. Vzz is the tensor's principal value of largest size. A coupling is the size of eQVzz/h, for the isotope's tabulated quadrupole moment Q (Stone, IAEA, INDC(NDS)-0833, 2021). A site's number counts its element's sites in the structure's order.", "The gradients are those of the magnetic state, whose order, uneven filling of the orbitals or slight distortion can give a site a gradient or an asymmetry that the structure's symmetry forbids. Where it makes a site's atoms differ, the largest is given. An NQR line leaves out the hyperfine field of that order, which would split it.", "Any hyperfine field from the 4f moments of Dy is left out.", "The remaining notes are on the crystal's structure and ground state.", "Dy is calculated as trivalent, with its 4f electrons held in the core, so their moment and levels are left out. Its PAW file is pslibrary's, regenerated with an added f projector that was set by agreement with VASP.", "In our tests on ten oxides and oxychlorides of divalent Cu, the gap in r²SCAN with a U missed measured ones by 0.4 eV on average, and was from 1.0 too narrow to 0.4 too wide.", "r²SCAN+U can choose the wrong magnetic order, or give one to a crystal that really has none."], "caution": "Some of these results are doubtful; see the notes after them.", "values": {"sites": {"Dy": {"Vzz_1e21_V_per_m2": null}, "Cu": {"Vzz_1e21_V_per_m2": -18.3, "asymmetry": 0.11, "Vzz_axis": "at 89° to its shortest bond (to O)", "isotope": "63Cu", "quadrupole_coupling_size_MHz": 97.2, "highest_NQR_line_MHz": 48.7}, "B1": {"Vzz_1e21_V_per_m2": 2.71, "asymmetry": 0.21, "isotope": "11B", "quadrupole_coupling_size_MHz": 2.66, "highest_NQR_line_MHz": 1.34}, "B2": {"Vzz_1e21_V_per_m2": 2.7, "asymmetry": 0.23, "isotope": "11B", "quadrupole_coupling_size_MHz": 2.65, "highest_NQR_line_MHz": 1.34}, "B3": {"Vzz_1e21_V_per_m2": 0.192, "asymmetry": 0.46, "isotope": "11B", "quadrupole_coupling_size_MHz": 0.189, "highest_NQR_line_MHz": 0.098}, "B4": {"Vzz_1e21_V_per_m2": 2.89, "asymmetry": 0.3, "isotope": "11B", "quadrupole_coupling_size_MHz": 2.83, "highest_NQR_line_MHz": 1.44}, "O1": {"Vzz_1e21_V_per_m2": 8.75, "asymmetry": 0.64, "isotope": "17O", "quadrupole_coupling_size_MHz": 5.41, "highest_NQR_line_MHz": 1.52}, "O2": {"Vzz_1e21_V_per_m2": 5.52, "asymmetry": 0.37, "isotope": "17O", "quadrupole_coupling_size_MHz": 3.42, "highest_NQR_line_MHz": 1.0}, "O3": {"Vzz_1e21_V_per_m2": 5.41, "asymmetry": 0.37, "isotope": "17O", "quadrupole_coupling_size_MHz": 3.35, "highest_NQR_line_MHz": 0.98}, "O4": {"Vzz_1e21_V_per_m2": -10.3, "asymmetry": 0.9, "isotope": "17O", "quadrupole_coupling_size_MHz": 6.37, "highest_NQR_line_MHz": 1.71}, "O5": {"Vzz_1e21_V_per_m2": -10.2, "asymmetry": 0.91, "isotope": "17O", "quadrupole_coupling_size_MHz": 6.32, "highest_NQR_line_MHz": 1.7}, "O6": {"Vzz_1e21_V_per_m2": -9.81, "asymmetry": 0.87, "isotope": "17O", "quadrupole_coupling_size_MHz": 6.07, "highest_NQR_line_MHz": 1.64}, "O7": {"Vzz_1e21_V_per_m2": -10.2, "asymmetry": 0.9, "isotope": "17O", "quadrupole_coupling_size_MHz": 6.32, "highest_NQR_line_MHz": 1.7}, "O8": {"Vzz_1e21_V_per_m2": -5.22, "asymmetry": 0.83, "isotope": "17O", "quadrupole_coupling_size_MHz": 3.23, "highest_NQR_line_MHz": 0.878}}}, "structure": {"cell": {"a": 10.205, "b": 8.426, "c": 6.146, "beta": 90.28}, "sites": [["Dy", "4e", 0.318, 0.0058, 0.0043], ["Cu", "2a", 0, 0, 0], ["B", "4e", 0.1188, 0.1914, 0.3828], ["B", "4e", 0.1262, 0.6937, 0.1217], ["B", "4e", 0.3061, 0.0032, 0.5051], ["B", "4e", 0.4999, 0.6827, 0.8857], ["O", "4e", 0.004, 0.6252, 0.151], ["O", "4e", 0.1367, 0.1564, 0.9383], ["O", "4e", 0.1419, 0.6541, 0.5654], ["O", "4e", 0.2252, 0.0917, 0.3505], ["O", "4e", 0.2339, 0.5958, 0.1576], ["O", "4e", 0.3793, 0.1102, 0.6524], ["O", "4e", 0.3895, 0.5887, 0.8566], ["O", "4e", 0.4936, 0.6626, 0.4364]], "relaxed_in": "r²SCAN+U (U = 3 eV on Cu)", "starting_structure": "a measured one from the Crystallography Open Database"}, "ground_state": {"method": "r²SCAN+U", "program": "our DFT code", "energy_above_hull_meV_per_atom": 22, "magnetic_order_without_4f_moments": "ferromagnetic", "kind_of_order_is_decided_in_this_method": false}, "notes_on_the_results": {"notes": ["In 10²¹ V/m², Vzz comes out as −18.9 (asymmetry 0.50) at Dy. That isn't given as a value, since the 4f electrons are frozen as a round shell, which leaves out their own gradient.", "Among the atoms of Cu, Vzz lies along 2 different directions.", "By Löwdin's projections, Cu's d orbitals hold 9.25 electrons, and dxy + dx²−y² − (dxz + dyz)/2 − dz² is −0.69, with z along the axis of Vzz. These counts move charge from anions to cations, so they compare only between sites with like neighbours, and to about 0.03 electron. A positive imbalance makes Vzz more positive, but uneven p orbitals, which aren't counted, often outweigh it.", "Where the asymmetry is near 1, Vzz's sign and axis say little.", "The remaining notes are on the crystal's structure and ground state.", "The magnetic order is undecided, since the lowest states are too close to rank with confidence.", "The electrons with a U may settle in several states, and this is the lowest that a search found in this cell."]}, "run_times": {"this_property": ["Our DFT code, r²SCAN+U single point with electric field gradients (54 atoms, 72 k-points, spin-polarised): 80 s on 16 vCPUs (Intel Xeon).", "Our DFT code, r²SCAN+U single point (54 atoms, 72 k-points, spin-polarised): 93 s on 16 vCPUs (Intel Xeon).", "Together these used 46 vCPU-minutes."]}}